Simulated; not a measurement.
{"formula": "Sr2YAg5S6", "space_group": "C2/m", "property": "spin–orbit splittings at the band edges", "method": {"name": "r²SCAN with spin–orbit coupling", "program": "dft", "known_error": "In our tests on 11 semiconductors with no atom heavier than tellurium, r²SCAN's split-off energies were typically 5% under the measured ones (in Carrier and Wei, arXiv:cond-mat/0403409), while its gaps are usually too narrow, and its spin splittings have had only one test against measurement (Sakano et al., arXiv:1205.3005)."}, "notes": ["The bands, and so the gap, were made self-consistent with spin–orbit coupling, with no atom moved.", "The crystal has an inversion, which with time reversal keeps every level twofold, so no band's spins are split.", "Coordinates of k are in the reciprocal axes of the conventional cell.", "The remaining notes are on the crystal's structure and ground state.", "r²SCAN puts Cu's and Ag's filled d levels too high, so such a compound's gap is typically 0.6 to 1.1 eV too narrow, and can close."], "structure": {"cell": {"a": 13.724, "b": 4.048, "c": 11.226, "beta": 96.6}, "sites": [["Ag", "2a", 0, 0, 0], ["Ag", "4i", 0.0122, 0, 0.2509], ["Ag", "4i", 0.3479, 0, 0.0415], ["Sr", "4i", 0.2568, 0, 0.6953], ["Y", "2d", 0, 0.5, 0.5], ["S", "4i", 0.1289, 0, 0.4504], ["S", "4i", 0.1579, 0, 0.1135], ["S", "4i", 0.3998, 0, 0.271]], "relaxed_in": "r²SCAN", "starting_structure": "a calculated one, made by putting other elements into a structure from the Materials Project or the Crystallography Open Database and relaxing it with the learned potential PET-OMat"}, "values": {"r²SCAN_gap_without_the_coupling_eV": 1.68, "r²SCAN_gap_with_the_coupling_eV": 1.67, "valence_top_at": "Γ", "conduction_bottom_at": "zone-boundary point k = (1, 0, −0.5)", "valence_spin_splitting_meV": 0, "valence_spin_splitting_coefficient_α_eV_Å": 0, "conduction_spin_splitting_meV": 0, "conduction_spin_splitting_coefficient_α_eV_Å": 0}, "ground_state": {"method": "r²SCAN", "program": "dft", "energy_above_hull_meV_per_atom": 0, "magnetic_order": "none"}, "notes_on_the_results": {"notes": ["Without the coupling, neither edge is a threefold level that lies clear of the other bands, so no split-off energy is given."]}, "run_times": {"this_property": ["r²SCAN+SOC single point with band energies (14 atoms, 36 k-points, with a search for the band edges over many further k-points): 17 s on 16 vCPUs (AMD EPYC)."]}}